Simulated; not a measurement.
{"formula": "FeTiMoO6", "space_group": "P4_2nm", "property": "effective masses", "method": {"name": "r²SCAN+U without spin–orbit coupling or phonons, as the bare bands' conductivity masses, averaged over each edge's carriers at 300 K", "program": "The DFT code and BoltzTraP2 26.3.1"}, "notes": ["A carrier's mass is the harmonic mean over directions.", "The distance to the next band is the least at one k-point, among the states within 0.1 eV of the edge.", "The masses are averaged over magnetic domains.", "The moments are held in their order, which a real crystal may have lost at 300 K. Another order, even of nearly the same energy, can halve or double a heavy mass.", "Values are capped at 50 mₑ. A heavier mass is only rough, and the interpolation's noise can make it far too light.", "These masses can depend strongly on the U, and with the same U two codes differed by a quarter in one of our tests. Real carriers in such a crystal may hop as small polarons, which are left out.", "The remaining notes are on the crystal's structure and ground state.", "In our tests on oxides, the gap in r²SCAN with a U missed measured ones by 0.5 eV on average, and was about as often too wide as too narrow.", "r²SCAN+U can choose the wrong magnetic order, or give one to a crystal that really has none."], "caution": "Some of these results are doubtful; see the notes after them.", "values": {"electron_mass_mₑ": 1.9, "electron_masses_by_direction_mₑ": {"in the ab plane": 2.0, "along c": 1.7}, "electron_density_of_states_mass_mₑ": 2.8, "effective_density_of_conduction_states_at_300_K_per_cm3": 1.2e+20, "distance_to_the_next_conduction_band_of_its_spin_eV": 0.02, "hole_mass_mₑ": 15, "hole_masses_by_direction_mₑ": {"in the ab plane": "over 50", "along c": 6.0}, "hole_density_of_states_mass_mₑ": 19, "effective_density_of_valence_states_at_300_K_per_cm3": 2e+21, "distance_to_the_next_valence_band_of_its_spin_eV": 0.0}, "structure": {"cell": {"a": 4.687, "c": 8.9}, "sites": [["Fe", "2a", 0, 0, 0], ["Ti", "2a", 0, 0, 0.3346], ["Mo", "2a", 0, 0, 0.6735], ["O", "4c", 0.1877, 0.1877, 0.5037], ["O", "4c", 0.2077, 0.2077, 0.8184], ["O", "4c", 0.211, 0.211, 0.1786]], "relaxed_in": "r²SCAN+U (U = 2.5 eV on Fe, 1.4 eV on Ti and 2.7 eV on Mo)", "starting_structure": "a calculated one from the Alexandria database"}, "ground_state": {"method": "r²SCAN+U", "program": "dft", "energy_above_hull_meV_per_atom": 63, "magnetic_order": "antiferromagnetic"}, "notes_on_the_results": {"notes": ["Holes: 66 mₑ in the ab plane and 5.97 along c, with a harmonic mean of 15.2. Their density-of-states mass, with all bands and valleys, is 18.7 mₑ. At the edge's own wavevector, the next band of its spin lies 0.06 eV lower. Among the states within 0.1 eV of the edge, that vertical distance falls to zero.", "The magnetic cell is twice as large as the crystal's primitive cell. That folds the bands, so the next band can be the same one, brought from another wavevector."], "on_the_method": {"known_error": "We have no test on magnets or on bands as narrow as its holes', whose masses depend strongly on the functional and the U, and whose real carriers often hop as small polarons."}}, "run_times": {"this_property": ["r²SCAN+U single point with band energies, 6 runs (36 atoms, 96 k-points, spin-polarised): from 24 s (bands at 1 k-point) to 11 min (bands at 320 k-points) on 16 vCPUs, summing to 29 min.", "BoltzTraP2, band interpolation and Boltzmann transport (36 atoms, 16 bands, 561 irreducible k-points): 10 s on 4 vCPUs (AMD EPYC).", "Together these used 7.7 vCPU-hours."]}}